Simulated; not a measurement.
{"material": "perovskite SrTiO₃ with 3 Ba for Sr in 4 formula units, in the lowest arrangement found, as a (001) film at −3% biaxial strain", "wanted": "its permittivity, soft modes and gap, as a capacitor's dielectric", "series": ["perovskite SrTiO₃ with n times 1 Ba for Sr, in the lowest arrangement found, as a (001) film at −3% biaxial strain: the share changes", "perovskite SrTiO₃ with 3 Ba for Sr in 4 formula units, in the lowest arrangement found, as a (001) film under biaxial strain: the strain changes"], "method": "Plane-wave PAW DFT in VASP 6.6.1 (a patched build, r10), at 0 K and without spin, in a neutral periodic cell, SrBa₃Ti₄O₁₂. It has a cutoff of 600 eV, mostly the GW potentials, a correction for Pulay stress, and 16 k-points, moved a quarter of a step off Γ. The learned potential PET-MAD searched for distortions from 33 shaken starts, and PBEsol relaxed its lowest minimum. Each functional relaxed the atoms and the lattice itself, and went on downhill wherever a vibration at Γ was unstable, alone or with a strain, whose stiffness was taken from the learned potential. So only distortions with this cell's period were tried. The film is a bulk cell with no surfaces, which can stretch and shear out of its plane. Its strain is counted from the stress-free cell's lattice in the same functional, made cubic at its own volume, and is positive in tension. Force constants are by central differences: along all 57 directions in PBEsol, and along the soft and polar ones (12 in r²SCAN+rVV10 and 12 in the LDA) in the others, with PBEsol's between the rest. Optical permittivities and Born charges are by perturbation theory, which VASP doesn't have for meta-GGAs. So each permittivity that is labelled r²SCAN+rVV10 has that functional's structure and forces, but PBEsol's optical part and Born charges on that structure. For fields of 1 MV/cm, the atoms are relaxed at fixed strain under the field's forces on their zero-field Born charges, with the symmetry that the field leaves. Gaps are on a finer mesh through Γ. A hybrid's is for the r²SCAN+rVV10 structure, as PBEsol's gap there plus the hybrid's change from it on a coarse mesh. The dielectric-dependent hybrid is PBE0 with its share of exact exchange set to 1 over PBEsol's mean optical permittivity there.", "definitions": "Permittivities are relative and at fixed strain, for one domain with classical ions at 0 K, and have no part from moving walls, hopping defects or carriers. a, b and c are the conventional axes of the ideal perovskite structure, as this cell deforms them. Where it shears them, values along a, b and c are along the three perpendicular directions that lie nearest to them. A mean is a third of the trace. A numerical range is for every force constant being 0.1 eV/Å² stiffer or softer, and a permittivity is given as over a value where a direction that carries a dipole is too flat to resolve. The permittivity between two fields is the change in electric displacement over the change in field, each applied to the relaxed cell. An axis's soft mode is the lowest transverse vibration that gives at least a tenth of the ions' permittivity along it, or else the one that gives most. Where several give about a tenth, a slight change in the forces can change which that is. Even with no strain, a film's plane can split equal vibrations, and so their share. A negative frequency is an imaginary one. A polar distortion is one that allows a polarisation which the ions on their ideal sites wouldn't, and may be only a dopant's off-centring. Shifts are from the nearest ideal sites, less the anions' mean shift. Their polarisation has no part from the electrons, and includes that of the atoms that move around a dopant or vacancy, which isn't ferroelectricity. Space groups hold within 0.012 Å, and coordinations are Hoppe's effective ones. A cell's framework is the bonds of the cations on Ti's sites, up to 1.3 times each one's mean length. The cell counts as its phase while it keeps most of the ideal framework's bonds, gains few others, and keeps roughly its shape, so it may be tilted, distorted, or rebuilt around a dopant.", "known_errors": ["Against measurements, where the first method is judged by marks that were set beforehand. In these checks alone, a cell with any polar distortion counts as having a 1/ε of 0, since none of the measured crystals is ferroelectric.", "1/ε of titanates and KTaO₃ at room temperature, in r²SCAN+rVV10, PBEsol and the LDA: 5 values are off by a mean 46%, 61% and 32%, or with signs −43%, −61% and −12% (mark 20%). That misses. Scored again afterwards, with each polar cell's own permittivity: 5 values are off by a mean 36%, 42% and 32%, or with signs −33%, −41% and −12%.", "1/ε of rutile, titanates and BaZrO₃ under 50 K, in r²SCAN+rVV10, PBEsol and the LDA: 6 values are off by a mean 32%, 49% and 31%, or with signs −27%, −49% and −2.7% (mark 20%). That misses.", "1/ε between undoped oxides or their axes, in r²SCAN+rVV10, PBEsol and the LDA: 20 changes are off by 23%, 24% and 26% of their mean size (mark 50%); the sign is right in 20, 20 and 20 of 20 (mark 80%). That passes. Scored again afterwards, with each polar cell's own permittivity: 20 changes are off by 24%, 26% and 26% of their mean size; the sign is right in 20, 19 and 20 of 20.", "1/ε with doping or alloying, in rutile, perovskites and MgO, where Al in rutile has only a sign, in r²SCAN+rVV10, PBEsol and the LDA: 7 changes are off by 132%, 122% and 136% of their mean size (mark 50%); the sign is right in 8, 5 and 7 of 10 (mark 80%). That misses. Scored again afterwards, with each polar cell's own permittivity: 7 changes are off by 62%, 72% and 63% of their mean size; the sign is right in 8, 6 and 7 of 10.", "Whether a crystal, alloy or strained film is ferroelectric when cold, in r²SCAN+rVV10, PBEsol and the LDA: it's right in 17, 15 and 17 of 19 (mark 80%). That passes.", "Anatase's soft mode under strain, with no measurement on strained rutile, in r²SCAN+rVV10, PBEsol and the LDA: 3 changes are off by 113%, 121% and 62% of their mean size (mark 50%); the sign is right in 3, 3 and 3 of 3 (mark 100%). That misses.", "SrTiO₃'s permittivity between ±1 MV/cm at room temperature, from a fit that is probably extrapolated, and which of two directions in rutile a field lowers more, in r²SCAN+rVV10, PBEsol and the LDA: 1 value is off by 39%, 54% and 17%, or with signs 39%, 54% and 17% (mark 30%); the sign is right in 1, 1 and 1 of 1 (mark 100%). That misses.", "Undoped oxides' soft modes at room temperature, in r²SCAN+rVV10, PBEsol and the LDA: 11 values are off by a mean 17%, 27% and 15%, or with signs −14%, −27% and −9% (mark 15%). That misses.", "Lattice constants from rutile to RuO₂, IrO₂ and SnO₂, in r²SCAN+rVV10, PBEsol and the LDA: 6 changes are off by 10%, 17% and 16% of their mean size (mark 20%); the sign is right in 6, 6 and 6 of 6 (mark 100%). That passes.", "Undoped oxides' lattice constants at room temperature, in r²SCAN+rVV10, PBEsol and the LDA: 12 values are off by a mean 0.2%, 0.3% and 1.2%, or with signs −0.2%, −0.3% and −1.2% (mark 0.5%). That passes.", "Undoped oxides' optical permittivity, which for the first method is PBEsol's on its structure, in r²SCAN+rVV10, PBEsol and the LDA: 7 values are off by a mean 15%, 16% and 15%, or with signs 15%, 16% and 15% (mark 10%). That misses.", "Undoped oxides' gaps, mostly optical ones, in HSE06, the dielectric-dependent hybrid, r²SCAN+rVV10, PBEsol and the LDA: 18 values are off by a mean 8%, 6%, 29%, 42% and 40%, or with signs −2.6%, 3.0%, −29%, −42% and −40% (mark 10%); 11 changes are off by 38%, 20%, 38%, 48% and 43% of their mean size (mark 50%); the sign is right in 10, 11, 10, 9 and 10 of 11 (mark 80%). That passes.", "Undoped SrTiO₃ is slightly ferroelectric here in r²SCAN+rVV10 and PBEsol, but not in the LDA, so a change that undoes this can raise its permittivity. The real crystal isn't polar even when cold, because of its ions' quantum motion, which is left out here.", "A ferroelectric cell's permittivity is that of one frozen domain. So a dopant or strain that makes it more polar can lower it here, and yet raise it at room temperature, by bringing the Curie point nearer. No such permittivity has a check against measurements.", "A finer k-mesh moved a soft mode's force constant by up to 0.1 eV/Å² in rutile, anatase and SrTiO₃, which is about 3% of a permittivity of 100, and 30% of one of 1,000. Equivalent axes can differ by as much. Four cases were repeated whole on finer meshes, which moved their gaps by under 1%.", "In the first 63 repeats in Quantum ESPRESSO, with other potentials, PBEsol's 1/ε differed by a median 3%. Soft crystals differed more: KTaO₃'s permittivity was about 330 here and 2,500 there, and BaO's 109 and 75.", "A doped cell is one arrangement, and not an average over them. So the arrangement, and the cell's shape, can decide the sign of a change, and of a trend with the share.", "The learned potential slightly favours polar forms. Of the first 135 cells that were searched again from another seed, two ended lower, by 1 and 4 meV per formula unit. "], "doubts": ["Some of these results are doubtful; see the notes after them."], "static_permittivity_normal_to_the_film": {"r²SCAN+rVV10": 21.2, "PBEsol": 22.7, "LDA": 24.7}, "static_permittivity_along_a_b_c": {"r²SCAN+rVV10": [74.3, 74.3, 21.2], "PBEsol": [76.1, 76.1, 22.7], "LDA": [62.8, 62.8, 24.7]}, "mean_static_permittivity": {"r²SCAN+rVV10": 56.6, "PBEsol": 58.3, "LDA": 50.1}, "optical_permittivity_along_a_b_c": {"PBEsol on the r²SCAN+rVV10 structure": [6.19, 6.19, 5.24], "PBEsol": [6.18, 6.18, 5.25], "LDA": [6.3, 6.3, 5.41]}, "normal to the film": {"static_permittivity's_numerical_range": {"r²SCAN+rVV10": [20.9, 21.4], "PBEsol": [22.4, 23.0], "LDA": [24.4, 25.0]}, "permittivity_between_fields_of_±1_MV_per_cm": {"r²SCAN+rVV10": 21.2, "PBEsol": 22.6, "LDA": 24.6}, "polarisation_gained_in_each_field_uC_per_cm2": {"r²SCAN+rVV10": [1.82, 1.76], "PBEsol": [1.95, 1.88], "LDA": [2.14, 2.03]}, "energy_stored_in_each_field_J_per_cm3": {"r²SCAN+rVV10": [0.92, 0.87], "PBEsol": [0.99, 0.93], "LDA": [1.07, 1.0]}}, "soft_mode_along_a_b_c_per_cm": {"r²SCAN+rVV10": [182, 182, 173], "PBEsol": [172, 172, 162], "LDA": [183, 183, 174]}, "its_share_of_the_ions'_permittivity": {"r²SCAN+rVV10": [0.44, 0.44, 0.43], "PBEsol": [0.35, 0.35, 0.46], "LDA": [0.2, 0.2, 0.4]}, "the_cell's_lowest_and_highest_optical_vibration_per_cm": {"PBEsol": [100, 818]}, "gap_eV": {"r²SCAN+rVV10": 2.3, "PBEsol": 1.89, "LDA": 1.88, "HSE06": 3.44, "dielectric-dependent hybrid": 3.44}, "dielectric-dependent_hybrid's_share_of_exact_exchange": 0.17, "space_group": {"r²SCAN+rVV10": "P4mm, with a polar distortion", "PBEsol": "P4mm, with a polar distortion", "LDA": "P4mm, with a polar distortion"}, "a_b_c_A": {"r²SCAN+rVV10": [3.859, 3.859, 4.168], "PBEsol": [3.847, 3.847, 4.161], "LDA": [3.807, 3.807, 4.094]}, "angles_deg": {"r²SCAN+rVV10": [90.0, 90.0, 90.0], "PBEsol": [90.0, 90.0, 90.0], "LDA": [90.0, 90.0, 90.0]}, "volume_per_formula_unit_A3": {"r²SCAN+rVV10": 62.06, "PBEsol": 61.57, "LDA": 59.34}, "mean_polar_shift_of_Ti_along_a_b_c_A": {"r²SCAN+rVV10": [0.0, 0.0, -0.224], "PBEsol": [0.0, 0.0, -0.229], "LDA": [0.0, 0.0, -0.201]}, "polarisation_of_the_ions'_shifts_by_formal_charges_uC_per_cm2": {"r²SCAN+rVV10": 31.4, "PBEsol": 32.9, "LDA": 29.6}, "mean_angle_at_the_anions_that_join_octahedra_deg": {"r²SCAN+rVV10": 171.9, "PBEsol": 171.6, "LDA": 172.3}, "as_a_film": {"normal_along_a_b_c": [0.0, 0.0, 1.0], "mean_stress_in_the_plane_GPa": {"r²SCAN+rVV10": -7.6, "PBEsol": -7.4, "LDA": -9.8}, "energy_over_the_stress-free_cell_meV_per_formula_unit": {"r²SCAN+rVV10": 76.2, "PBEsol": 75.2, "LDA": 103.8}}, "what_explains_them_in_r²SCAN+rVV10": {"by_element": {"Ba": {"mean_bond_A": 2.795, "shortest_bond_A": 2.733, "coordination": 11.6, "largest_shift_A": 0.15, "mean_PBEsol_born_charge_along_a_b_c_e": [2.76, 2.76, 2.9]}, "Sr": {"mean_bond_A": 2.752, "shortest_bond_A": 2.665, "coordination": 11.3, "largest_shift_A": 0.21, "mean_PBEsol_born_charge_along_a_b_c_e": [2.56, 2.56, 2.71]}, "Ti": {"mean_bond_A": 1.918, "shortest_bond_A": 1.814, "coordination": 5.1, "largest_shift_A": 0.26, "mean_PBEsol_born_charge_along_a_b_c_e": [6.97, 6.97, 4.93]}, "O": {"largest_shift_A": 0.06, "mean_PBEsol_born_charge_along_a_b_c_e": [-3.23, -3.23, -2.59]}}, "framework's_bonds": {"ideal": 24, "lost": 0, "new": 0}, "valence_edge": {"over_the_mean_potential_at_the_oxygen_cores_eV": 122.4, "elements'_shares": {"O": 0.99}}, "conduction_edge": {"over_the_mean_potential_at_the_oxygen_cores_eV": 124.7, "elements'_shares": {"Ti": 0.96}}}, "changes": {"from": "perovskite SrTiO₃ with 3 Ba for Sr in 4 formula units, in the lowest arrangement found, as a (001) film at 0% biaxial strain", "1000 over the static permittivity normal to the film": {"r²SCAN+rVV10": 33.1, "PBEsol": 31.3, "LDA": 34.2, "methods_agree_on_the_sign": "yes"}, "1000 over the mean static permittivity": {"r²SCAN+rVV10": 3.5, "PBEsol": 4.5, "LDA": 13.2, "methods_agree_on_the_sign": "yes"}, "the permittivity between fields of ±1 MV/cm normal to the film": {"r²SCAN+rVV10": -255.8, "PBEsol": -257.4, "LDA": -225.4, "methods_agree_on_the_sign": "yes"}, "the gap, in eV": {"r²SCAN+rVV10": -0.33, "PBEsol": -0.33, "LDA": -0.15, "HSE06": -0.3, "dielectric-dependent hybrid": -0.29, "methods_agree_on_the_sign": "yes"}}, "r²SCAN+rVV10_structure": {"cell_A": [[3.859, 3.859, 0.0], [3.859, -3.859, 0.0], [0.0, 0.0, -8.336]], "fractional_positions": {"Ba": "0.0000 0.0000 0.5084; 0.5000 0.5000 0.5084; 0.5000 0.5000 0.0073", "Sr": "0.0000 0.0000 0.0159", "Ti": "0.0000 0.5000 0.7718; 0.0000 0.5000 0.2634; 0.5000 0.0000 0.7718; 0.5000 0.0000 0.2634", "O": "0.0000 0.5000 0.4830; 0.0000 0.5000 0.9894; 0.2492 0.2492 0.7475; 0.5000 0.0000 0.4830; 0.2476 0.2476 0.2387; 0.5000 0.0000 0.9894; 0.2492 0.7508 0.7475; 0.2476 0.7524 0.2387; 0.7508 0.2492 0.7475; 0.7508 0.7508 0.7475; 0.7524 0.2476 0.2387; 0.7524 0.7524 0.2387"}}, "notes_on_the_results": {"doubts": ["The dopants have one of several orientations to the film, the same at every strain. In the stress-free cell, PBEsol's permittivity is 88.6 normal to this plane, and 73.4 to 88.6 over the planes that are equivalent without dopants or distortions.", "In r²SCAN+rVV10, PBEsol and the LDA the cell is polar, so its permittivity may be a frozen ferroelectric's, and far from that at room temperature."]}, "run_times": ["a search with the learned potential PET-MAD, 2 runs (20 atoms): 43 to 95 s each on 16 vCPUs (AMD EPYC, Intel Xeon).", "PBEsol relaxation in VASP, 6 runs (20 atoms): 90 to 537 s each on 16 vCPUs (AMD EPYC, Intel Xeon).", "PBEsol forces on displaced atoms in VASP, 6 runs (20 atoms): 579 to 1,445 s each on 16 vCPUs (AMD EPYC).", "r²SCAN+rVV10 relaxation in VASP, 2 runs (20 atoms): 720 to 1,012 s each on 16 vCPUs (AMD EPYC).", "PBEsol permittivity and Born charges by perturbation theory in VASP, 3 runs (20 atoms): 660 to 1,709 s each on 16 vCPUs (AMD EPYC, Intel Xeon).", "r²SCAN+rVV10 forces on displaced atoms in VASP, 7 runs (20 atoms): 607 to 1,011 s each on 16 vCPUs (AMD EPYC, Intel Xeon).", "r²SCAN+rVV10 relaxation under constant forces in VASP, 2 runs (20 atoms): 796 to 917 s each on 16 vCPUs (AMD EPYC).", "r²SCAN+rVV10 levels on a fine mesh in VASP (20 atoms): 357 s on 16 vCPUs (AMD EPYC).", "PBEsol relaxation under constant forces in VASP, 2 runs (20 atoms): 159 to 180 s each on 16 vCPUs (AMD EPYC).", "PBEsol levels on a fine mesh in VASP, 3 runs (20 atoms): 141 to 230 s each on 16 vCPUs (AMD EPYC, Intel Xeon).", "LDA relaxation in VASP, 2 runs (20 atoms): 312 to 351 s each on 16 vCPUs (AMD EPYC).", "LDA forces on displaced atoms in VASP, 3 runs (20 atoms): 275 to 752 s each on 16 vCPUs (AMD EPYC).", "LDA permittivity and Born charges by perturbation theory in VASP (20 atoms): 936 s on 16 vCPUs (AMD EPYC).", "LDA relaxation under constant forces in VASP, 2 runs (20 atoms): 196 to 203 s each on 16 vCPUs (AMD EPYC).", "LDA levels on a fine mesh in VASP (20 atoms): 207 s on 16 vCPUs (AMD EPYC).", "HSE06 single point in VASP, 2 runs (20 atoms): 292 to 408 s each on 32 vCPUs (AMD EPYC, Intel Xeon).", "dielectric-dependent hybrid single point in VASP (20 atoms): 386 s on 32 vCPUs (AMD EPYC)."]}